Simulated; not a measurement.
{"formula": "Te", "space_group": "P6_3mc", "property": "relaxed structure and formation energy", "method": {"name": "r²SCAN+rVV10", "program": "dft", "known_error": "On layered crystals in our tests, it missed measured formation enthalpies by 0.08 eV per atom and volumes by 1.9% on average. Its competing phases and elements may have used any of our builds. Put on one zero, their energies agreed within 0.13 meV per atom in nine of ten, but about one magnetic run in fifty ended in another state."}, "notes": ["The values with spin–orbit coupling rest on a further run, with no atom moved. All the others leave it out.", "The hull is built from a list of measured and predicted phases of these elements, in the same method. Most of those were relaxed by a learned potential and then loosely by DFT, which in a few left the potential's cell as it was.", "A label such as Te1 counts that element's sites, in the structure's order.", "The formation energy is relative to trigonal Te.", "Its two gaps alone don't show whether spin–orbit coupling has inverted the bands."], "caution": "Some of these results are doubtful; see the notes after them.", "values": {"formation_energy_eV_per_atom": 0.08, "energy_above_hull_meV_per_atom": 82, "cohesive_energy_eV_per_atom": 2.42, "band_gap_eV": 0.25, "gap_is_direct": true, "least_direct_gap_eV": 0.25, "density_g_per_cm3": 6.31, "volume_Å3_per_atom": 33.58, "magnetic_order": "none", "formation_energy_with_spin_orbit_eV_per_atom": 0.084, "band_gap_with_spin_orbit_eV": 0.17, "least_direct_gap_with_spin_orbit_eV": 0.22, "dimensions_of_bonding": 2, "is_polar": true, "nearest_neighbours_Å": {"Te–Te": 3.04}, "neighbours": {"Te1": "3 Te at 3.04 Å", "Te2": "6 Te at 3.04 Å", "Te3": "3 Te at 3.04 Å"}}, "measured": ["Measured on Te (trigonal): band gap 0.33 eV (thermal gap).", "Measured on Te (P3221): band gap 0.33 eV.", "Measured on Te (hexagonal, P3121): band gap 0.33 eV.", "Measured on Te (P3121): band gap 0.33 eV (0 K, direct).", "Measured on Te (trigonal): band gap 0.33 eV (300 K, direct).", "Measured on Te (P3121): cohesive energy 196.6 kJ/mol, or 2.038 eV per atom (sublimation enthalpy to atoms).", "Measured on Te (P3121): cohesive energy 46 kcal/mol, or 1.99 eV per atom (heat of sublimation).", "Measured on Te (P3121): cohesive energy 197 kJ/mol (heat of atomisation).", "Measured on Te (P3121): density 6.232 g/cm³ (298 K).", "Measured on Te (hexagonal chains, P3121): density 6.25 g/cm³ (298 K).", "Measured on Te (hexagonal (trigonal symmetry), P3121): density 6.24 g/cm³ (298 K).", "Measured on Te (amorphous): formation enthalpy 2.7 kcal/mol (298 K).", "Measured on Te (amorphous): formation enthalpy 0.117 eV/atom (298 K).", "Measured on Te (amorphous): formation enthalpy 2.7 kcal/mol (298 K, amorphous precipitate).", "Measured on Te (P3121): volume 34.00 Å³/atom (diffraction).", "Measured on Te (P3121): volume 33.94 Å³/atom (diffraction)."], "structure": {"cell": {"a": 4.198, "c": 13.204}, "sites": [["Te", "2a", 0, 0, 0], ["Te", "2b", "1/3", "2/3", 0.1394], ["Te", "2b", "1/3", "2/3", 0.7784]], "relaxed_in": "r²SCAN+rVV10", "before_relaxation": {"source": "a calculated one from the Open Quantum Materials Database", "space_group": "Cmc2_1", "cell": {"a": 4.269, "b": 7.319, "c": 13.454}, "sites": [["Te", "4a", 0, 0.0514, 0], ["Te", "4a", 0, 0.2796, 0.3635], ["Te", "4a", 0, 0.3837, 0.7271]]}}, "notes_on_the_results": {"notes": ["DFT reaches this structure both by itself and after a learned potential has taken the relaxation's first steps. No distortion of lower symmetry was looked for, except any that an order of spins or orbitals brings, so the crystal may be unstable against one.", "With a gap as narrow as this crystal's, r²SCAN+rVV10 can put the wrong valley lowest, as it does in Ge.", "The crystal's relaxation began in space group Cmc2_1 with 6 atoms in the primitive cell, and ended within 0.03 Å of the higher symmetry of space group P6_3mc.", "The strongest bonds, judged by their lengths, form layers, and the shortest contact between those is Te–Te at 3.80 Å.", "The crystal lies 82 meV per atom above another structure of this formula, a measured one (COD 9008580) in space group P3_221, whose strongest bonds, judged by their lengths, form chains. That structure has a formation energy of −0.002 eV per atom and 34.4 Å³ per atom, and is listed with 3 atoms in its primitive cell. On its own mesh of k-points, that structure's gap is 0.7 eV in r²SCAN+rVV10 (a full calculation, which looks between those k-points, may find it up to 1 eV narrower, or closed).", "No moments survive from a start with parallel spins.", "The band gap is direct, at Γ.", "In r²SCAN+rVV10, a gap as narrow as this crystal's is often half the real one, or less."]}, "run_times": {"relaxation_and_ground_state": ["The learned potential PET-MAD, first guess at the structure, which DFT may not use (6 atoms): 14 s on 4 vCPUs (AMD EPYC).", "r²SCAN+rVV10 single point, 3 runs (6 atoms): from 11 s (60 k-points) to 24 s (48 k-points, spin-polarised) on 4 vCPUs (Intel Xeon), summing to 51 s.", "r²SCAN+rVV10 relaxation, 4 runs (6 atoms): from 19 s (48 k-points, 6 steps) to 33 s (96 k-points, 8 steps) on 4 vCPUs (Intel Xeon), summing to 1.8 min.", "r²SCAN+rVV10 relaxation (6 atoms, 225 k-points, 7 steps): 11 s on 16 vCPUs (AMD EPYC).", "r²SCAN+rVV10 single point with band energies (6 atoms, 120 k-points, bands at 138 k-points): 11 s on 16 vCPUs (Intel Xeon).", "r²SCAN+rVV10 single point with band energies, 2 runs (6 atoms, 120 k-points): 14 s (bands at 23 k-points) and 17 s (bands at 22 k-points) on 4 vCPUs (Intel Xeon).", "r²SCAN+rVV10+SOC single point with band energies, 2 runs (6 atoms, 60 k-points): 10 s (bands at 11 k-points) and 10 s (with a search for the band edges over many further k-points) on 16 vCPUs.", "Together these used 25 vCPU-minutes."]}}